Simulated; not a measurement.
{"formula": "HfCuGa2", "space_group": "Cmcm", "property": "electric field gradients and quadrupole couplings", "method": {"name": "r²SCAN", "program": "dft", "known_error": "In our tests on 74 crystals, 83 quadrupole couplings of various elements lay typically 10% from the measured ones, and within 25% four times in five, though small ones can be far off."}, "notes": ["The gradients are for atoms at rest. Vzz is the tensor's principal value of largest size. A coupling is the size of eQVzz/h, for the isotope's tabulated quadrupole moment Q (Stone, IAEA, INDC(NDS)-0833, 2021).", "Spin–orbit coupling is left out, which can move the gradients at and beside Hf. In our tests it moved some heavy elements' by next to nothing, and Bi's in Bi₂Se₃ by over half."], "caution": "Some of these results are doubtful; see the notes after them.", "structure": {"cell": {"a": 3.978, "b": 9.896, "c": 6.358}, "sites": [["Hf", "4c", 0, 0.0733, 0.25], ["Cu", "4c", 0, 0.7879, 0.25], ["Ga", "8f", 0, 0.3752, 0.0519]], "relaxed_in": "r²SCAN", "starting_structure": "a calculated one from the Alexandria database"}, "values": {"sites": {"Hf": {"Vzz_1e21_V_per_m2": -6.2, "asymmetry": 0.62, "isotope": "177Hf", "quadrupole_coupling_size_MHz": 505, "highest_NQR_line_MHz": 104}, "Cu": {"Vzz_1e21_V_per_m2": -2.79, "asymmetry": 0.02, "Vzz_axis": "along b", "isotope": "63Cu", "quadrupole_coupling_size_MHz": 14.9, "highest_NQR_line_MHz": 7.43}, "Ga": {"Vzz_1e21_V_per_m2": 5.44, "asymmetry": 0.18, "isotope": "69Ga", "quadrupole_coupling_size_MHz": 22.5, "highest_NQR_line_MHz": 11.3}}}, "ground_state": {"method": "r²SCAN", "program": "dft", "energy_above_hull_meV_per_atom": 48, "magnetic_order": "none"}, "notes_on_the_results": {"notes": ["By Löwdin's projections, Cu's d orbitals hold 9.66 electrons, and dxy + dx²−y² − (dxz + dyz)/2 − dz² is +0.01, with z along the axis of Vzz. These counts move charge from anions to cations, so they compare only between sites with like neighbours, and to about 0.03 electron. A positive imbalance makes Vzz more positive, but uneven p orbitals, which aren't counted, often outweigh it.", "At Hf and Ga, a coarser mesh of k-points may change the gradient by up to a quarter, or by 0.04 × 10²¹ V/m² where it is small.", "The remaining notes are on the crystal's structure and ground state.", "Another structure of this formula, one from OQMD in space group P4/mmm, lies 39 meV per atom below the crystal."]}, "run_times": {"this_property": ["r²SCAN single point with electric field gradients, 2 runs (8 atoms): 16 s (1,536 k-points) and 18 s (3,240 k-points) on 16 vCPUs (AMD EPYC).", "r²SCAN single point (8 atoms, 750 k-points): 95 s on 4 vCPUs (Intel Xeon).", "Together these used 15 vCPU-minutes."]}}